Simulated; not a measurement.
{"formula": "NbZn2", "space_group": "P6_3/mmc", "property": "plasma frequency and Fermi velocity", "method": {"name": "r²SCAN", "program": "The DFT code and BoltzTraP2 26.3.1", "known_error": "In our tests on 28 metals, its plasma frequencies missed the measured ones by 13% in the median and were mostly too high, most of all in the magnets Fe and FeSn, at 1.7 and 2.6 times the measured."}, "notes": ["BoltzTraP2 interpolated the bands from 105 irreducible k-points. The sums over the Fermi surface are at 300 K, without spin–orbit coupling. The plasma frequency is Drude's, unscreened. All electrons are taken to have one mean free path λ, which isn't calculated. Correlations that make electrons heavier are left out.", "The remaining notes are on the crystal's structure and ground state.", "A crystal with this formula and space group has been made, but this one began from another, predicted structure, and needn't have the same arrangement of atoms."], "structure": {"cell": {"a": 5.034, "c": 8.06}, "sites": [["Nb", "4f", "1/3", "2/3", 0.0689], ["Zn", "2a", 0, 0, 0], ["Zn", "6h", 0.8275, 0.655, 0.25]], "relaxed_in": "r²SCAN", "starting_structure": "a calculated one from the Alexandria database"}, "values": {"plasma_frequency_eV": 2.36, "rms_fermi_velocity_1e5_m_per_s": 2.62, "resistivity_times_mean_free_path_1e-16_ohm_m2": 31.6, "lowest_plasma_frequency_eV": 2.25, "highest_plasma_frequency_eV": 2.58, "resistivity_times_mean_free_path_along_best_axis_1e-16_ohm_m2": 30.4, "resistivity_times_mean_free_path_along_worst_axis_1e-16_ohm_m2": 34.0}, "ground_state": {"method": "r²SCAN", "program": "dft", "energy_above_hull_meV_per_atom": 0, "magnetic_order": "none"}, "notes_on_the_results": {"notes": ["The plasma frequency is 2.25 eV in the ab plane and 2.58 along c, with a root mean square of 2.36. On their own k-mesh, these sums have 0.46 states per eV and atom at the Fermi level.", "The resistivity times λ is 30.4 × 10⁻¹⁶ Ω m² in the ab plane and 34.0 along c, with a harmonic mean of 31.6."]}, "run_times": {"this_property": ["r²SCAN single point with band energies (12 atoms, 320 k-points, bands at 48 k-points): 11 s on 4 vCPUs (AMD EPYC).", "r²SCAN single point with band energies, 2 runs (12 atoms, 320 k-points): 8 s (bands at 105 k-points) and 25 s (bands at 320 k-points) on 16 vCPUs.", "BoltzTraP2, band interpolation and Boltzmann transport, 2 runs (12 atoms): 4 s (10 bands, 48 irreducible k-points) and 6 s (9 bands, 105 irreducible k-points) on 4 vCPUs (AMD EPYC).", "Together these used 10 vCPU-minutes."]}}